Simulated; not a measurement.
{"material": "amorphous Si₄₀La₃₇Al₂₃ oxide", "nominal_atomic_percent": {"Al": 8.52, "La": 13.7, "O": 62.96, "Si": 14.81}, "how_its_cells_were_made": "The learned potential PET-MAD-S 1.6 cooled 6 melts of about 99 atoms (starting temperature 3900 to 4400 K) at 85 to 96 K/ps, with its pressure corrected to DFT's, to 45% of their starting temperature, and then to 300 K in a few ps. VASP, in r²SCAN+rVV10 without spin, then relaxed each glass's atoms and volume at 0 K. Springs kept the hot anions from pairing. So fast a quench leaves more disorder than a real glass has, and the composition may really crystallise or unmix.", "cells": 6, "density": {"method": "The volume that VASP's r²SCAN+rVV10 gave after the learned potential's quench.", "known_error": "It was 4% from the measured density (root mean square) in 45 oxide glasses and dense films.", "g_per_cm3": 4.25}, "thermal_conductivity": {"method": "Calculated by the harmonic theory of Allen and Feldman, in r²SCAN+rVV10 without spin, by our plane-wave PAW DFT code. That relaxed each cell's atoms again at its volume, to 0.003 eV/Å, and found its force constants by perturbation theory, at 500 eV and Γ. They were interpolated to 4×4×4 wavevectors, with the long-ranged forces of the Born charges. A mode's diffusivity sums its couplings to the others by the heat flux, and we gave that sum's delta function a Gaussian's standard deviation of 1.2 to 1.3 meV, which is four spacings of the lower half of the modes. The modes have Bose–Einstein statistics, and the structure is frozen at every temperature. Anharmonicity, the long free paths of sound waves, any electrons' heat and a film's interfaces are left out.", "known_error": "It usually reads low, and it failed its check on films. For about 55 bulk oxide glasses at room temperature, it gave a median 0.8 of the measured value, and 0.65 to 1.1 for eight in ten. About a quarter of those were measured as diffusivities, which we multiplied by our own heat capacities. For 19 oxide and nitride films the median was 0.8 too, but that range was 0.5 to 1.6, and it predicted the changes between one laboratory's films no better than assuming none. In–Zn and In–Ga–Zn oxides read 0.45 to 0.75, and no oxide of Hf or Zr could be checked. Other temperatures are nearly unchecked, and the cold values can be much lower still, as Si₃N₄'s was at 100 K.", "numerical_tests": "In tests on three to fourteen oxide cells each, other k-points, a higher cutoff or HSE06 moved the value at 300 K by under 2%. Twice the atoms moved Al₂O₃'s by 2%, and SiO₂'s by −1 ± 8%. VASP's force constants, with our own sum, agreed within 3% in two cells.", "cautions": ["Some of these results are doubtful; see the notes after them."], "at_300_k_w_per_m_k": 0.676, "its_standard_error_over_the_cells": 0.02, "by_cell_at_300_k_w_per_m_k": {"1": 0.663, "2": 0.63, "3": 0.679, "4": 0.76, "5": 0.678, "6": 0.645}, "thermal_diffusivity_at_300_k_mm2_per_s": 0.33, "by_temperature_w_per_m_k": {"100 K": 0.361, "150 K": 0.484, "200 K": 0.57, "250 K": 0.631, "300 K": 0.676, "400 K": 0.735, "500 K": 0.771, "600 K": 0.793}, "notes_on_the_results": {"cautions": ["In cell 4, some interpolated modes away from Γ are imaginary, and are left out."]}}, "minimum_thermal_conductivity": {"method": "Cahill and Pohl's formula, for comparison, with the speeds of sound from Voigt's averages of VASP's r²SCAN+rVV10 elastic constants. For those a learned potential proposed how the ions follow a strain.", "known_error": "For about 75 oxides and nitrides, the value at 300 K was a median 1.0 times the measured one, and 0.7 to 1.6 for eight in ten. Such cells' Young's moduli average about a fifth under the measured ones, so the speeds are probably a tenth low.", "longitudinal_and_transverse_speeds_km_per_s": [5.26, 2.76], "at_300_k_w_per_m_k": 0.93, "at_high_temperature_w_per_m_k": 1.0}, "thermodynamics": {"method": "Our harmonic sums over the same r²SCAN+rVV10 modes of our DFT code, at constant volume.", "known_error": "They weren't checked against measurements. They leave out anharmonicity, expansion, the glass transition and the configurational entropy.", "heat_capacity_j_per_g_k": {"100 K": 0.201, "150 K": 0.297, "200 K": 0.373, "250 K": 0.434, "300 K": 0.482, "400 K": 0.55, "500 K": 0.593, "600 K": 0.621}, "vibrational_entropy_at_300_k_j_per_k_and_mole_of_atoms": 18.1, "zero_point_energy_mev_per_atom": 82.8}, "vibrations": {"method": "Our sums over the same harmonic r²SCAN+rVV10 modes and Allen–Feldman diffusivities of our DFT code, with the cells pooled. A participation ratio is 1 where all atoms share a mode's energy equally.", "known_error": "They weren't checked against measurements. In four cells of various glasses, VASP's wavenumbers agreed within about 5 cm⁻¹ (root mean square). So small a cell describes the lowest band poorly, and overstates a localised mode's participation ratio.", "columns": ["per cent of the modes", "their mean diffusivity in mm²/s", "per cent of the conductivity at 300 K", "their mean participation ratio at Γ", "per cent of the infrared intensity at Γ, by the Born charges of every cell"], "by_wavenumber_per_cm": {"0 to 100": [9.2, 0.579, 23.2, 0.18, 1.2], "100 to 200": [16.9, 0.391, 28.0, 0.37, 7.0], "200 to 300": [14.2, 0.305, 17.0, 0.43, 7.6], "300 to 400": [12.1, 0.288, 12.3, 0.38, 7.4], "400 to 500": [11.7, 0.286, 10.2, 0.4, 12.0], "500 to 600": [7.8, 0.208, 4.2, 0.33, 5.8], "600 to 700": [5.8, 0.148, 1.8, 0.21, 7.3], "700 to 800": [4.0, 0.101, 0.7, 0.15, 6.6], "800 to 900": [5.5, 0.092, 0.6, 0.1, 13.9], "900 to 1000": [7.5, 0.153, 1.1, 0.15, 19.3], "1000 to 1100": [4.6, 0.204, 0.7, 0.13, 10.1], "1100 to 1200": [0.7, 0.098, 0.0, 0.04, 1.7]}}, "dielectric_response": {"method": "Perturbation theory in r²SCAN+rVV10 by our DFT code, on a shifted 2×2×2 mesh, with the ions' part from the harmonic modes at Γ. One soft mode can dominate that part in a cell, so these are medians over every cell.", "known_error": "These weren't themselves checked against measurements. In 356 oxide cells both constants were a median 2% above those of a method in VASP, whose static constant erred by about 25% against measured oxides. That one was 1.6 to 1.8 times too high for five of nine films with much La or Zr, and only 0.4 to 0.6 of the four highest measured constants, those of Nb₂O₅, SrTa₂O₆, LaLuO₃ and a bismuth borate.", "electronic_dielectric_constant": 3.14, "static_dielectric_constant": 12.3, "mean_born_charges_e": {"Al": 2.72, "La": 4.0, "O": -1.99, "Si": 3.19}}, "run_times": ["r²SCAN+rVV10 relaxation, perturbation theory with a field and Allen–Feldman sums in our DFT code, 6 runs (97 to 100 atoms): 410 to 505 s each on 16 vCPUs (AMD EPYC)."]}